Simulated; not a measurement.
{"formula": "Cr2PSe6", "space_group": "P-31m", "property": "band gap", "method": {"name": "HSE06, without phonons or spin–orbit coupling", "program": "dft", "known_error": "In our tests HSE06 left no gap in two magnets that are measured to have one of about 1 eV or more."}, "notes": ["The calculation keeps the crystal's symmetry, so it could miss a gap that needs orbitals or charges to order, or atoms to pair.", "The remaining notes are on the crystal's structure and ground state.", "Without a U, r²SCAN+rVV10 can turn an insulating sulfide or selenide with moments into a metal, as r²SCAN did GaV₄S₈ in our tests, though most such metals had no gap in HSE06 either.", "r²SCAN+rVV10 can give a metal moments that are too large, or that the real one lacks, and can choose the wrong order."], "caution": "The crystal's structure or ground state is in some doubt; see the notes after the results.", "values": {"band_gap_eV": 0.0}, "structure": {"cell": {"a": 6.166, "c": 5.702}, "sites": [["Cr", "2c", "1/3", "2/3", 0], ["P", "1a", 0, 0, 0], ["Se", "6k", 0.3243, 0, 0.2408]], "relaxed_in": "r²SCAN+rVV10", "starting_structure": "a calculated one from the Alexandria database"}, "ground_state": {"method": "r²SCAN+rVV10", "program": "dft", "energy_above_hull_meV_per_atom": 52, "band_gap_eV": 0.0, "magnetic_order": "antiferromagnetic"}, "notes_on_the_results": {"notes": ["The remaining notes are on the crystal's structure and ground state.", "In its magnetic order, a distortion strains the crystal by up to 0.5% and shifts atoms by up to 0.07 Å, which is averaged out in the structure that is given."]}, "run_times": {"this_property": ["HSE06 single point with band energies, 2 runs (36 atoms, 8 k-points, bands at 11 k-points, spin-polarised): 2.3 to 3.1 min each on 32 vCPUs (AMD EPYC).", "PBEsol+U single point, 6 runs (36 atoms, 4 k-points, spin-polarised): 19 to 27 s each on 4 vCPUs (AMD EPYC), summing to 2.2 min.", "PBEsol+U search for the lowest filling of the orbitals (36 atoms, 4 k-points, spin-polarised, light settings): 28 s on 4 vCPUs (AMD EPYC).", "Together these used 3.1 vCPU-hours."]}}